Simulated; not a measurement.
{"formula": "K3Ir2O6", "space_group": "R-3", "property": "Mössbauer parameters", "of": {"nucleus": "193Ir"}, "method": {"name": "r²SCAN", "program": "dft", "known_error": "These runs use the DFT code's usual PAW data, as the ground state did."}, "notes": ["The hyperfine field rests on the calculated magnetic order, leaves out its orbital and dipolar parts, which can be as large, and isn't given as a value. It has hardly been tested at this nucleus, and may be several times off.", "Spin–orbit coupling is left out, which can move the gradients at and beside Ir. In our tests it moved some heavy elements' by next to nothing, and Bi's in Bi₂Se₃ by over half.", "The gradients are those of the magnetic state, whose order, uneven filling of the orbitals or slight distortion can give a site a gradient or an asymmetry that the structure's symmetry forbids.", "The gradient at Ir depends on how its open d shell is filled, which spin–orbit coupling, left out here, can change. In our tests on four salts of Fe with nearly degenerate d orbitals, the splittings were mostly 1.6 to 3 times too large.", "The remaining notes are on the crystal's structure and ground state.", "With spin–orbit coupling a gap in r²SCAN is usually too narrow, so it needn't be nearer the real one than the gap without.", "The magnetic orders were compared without spin–orbit coupling, which is strong on Ir, and can change which is lowest.", "r²SCAN can choose the wrong magnetic order, or give one to a crystal that really has none."], "caution": "The crystal's structure or ground state is in some doubt; see the notes after the results.", "structure": {"cell": {"a": 10.828, "c": 10.572}, "sites": [["K", "18f", 0.0269, 0.3957, 0.3474], ["Ir", "3a", 0, 0, 0], ["Ir", "3b", 0, 0, 0.5], ["Ir", "6c", 0, 0, 0.2424], ["O", "18f", 0.0199, 0.1444, 0.3714], ["O", "18f", 0.0277, 0.1537, 0.8803]], "relaxed_in": "r²SCAN", "starting_structure": "a measured one from the Crystallography Open Database"}, "values": {"sites": {"Ir1": {"isomer_shift_mm_per_s": -0.24, "quadrupole_splitting_mm_per_s": 3.06, "Vzz_1e21_V_per_m2": 19.8, "asymmetry": 0, "Vzz_axis": "along c", "contact_hyperfine_field_T": null}, "Ir2": {"isomer_shift_mm_per_s": -0.34, "quadrupole_splitting_mm_per_s": -4.27, "Vzz_1e21_V_per_m2": -27.7, "asymmetry": 0, "Vzz_axis": "along c", "contact_hyperfine_field_T": null}, "Ir3": {"isomer_shift_mm_per_s": -0.5, "quadrupole_splitting_mm_per_s": 0.98, "Vzz_1e21_V_per_m2": 6.33, "asymmetry": 0, "Vzz_axis": "along c", "contact_hyperfine_field_T": null}}, "mean_isomer_shift_mm_per_s": -0.39}, "ground_state": {"method": "r²SCAN", "program": "dft", "energy_above_hull_meV_per_atom": 0, "magnetic_order": "ferrimagnetic"}, "notes_on_the_results": {"notes": ["The parameters are for atoms at rest. Velocities are for the γ ray of 73 keV. The splitting has the sign of eQVzz, for the ground level's tabulated quadrupole moment Q of +751 mb (Stone, IAEA, INDC(NDS)-0833, 2021). A site's number counts its element's sites in the structure's order.", "At Ir1 the calculation gives a contact hyperfine field of size 26.3 T.", "At Ir2 the calculation gives a contact hyperfine field of size 24.2 T.", "At Ir3 the calculation gives a contact hyperfine field of size 2.1 T.", "By Löwdin's projections in the DFT code, Ir1's d orbitals hold 6.89 electrons, and dxy + dx²−y² − (dxz + dyz)/2 − dz² is +0.35, with z along the axis of Vzz; Ir2's d orbitals hold 6.95 electrons, and dxy + dx²−y² − (dxz + dyz)/2 − dz² is −0.06, with z along the axis of Vzz; Ir3's d orbitals hold 7.00 electrons, and dxy + dx²−y² − (dxz + dyz)/2 − dz² is +0.30, with z along the axis of Vzz. These counts move charge from anions to cations, so they compare only between sites with like neighbours, and to about 0.03 electron. A positive imbalance makes Vzz more positive, but uneven p orbitals, which aren't counted, often outweigh it.", "The isomer shift is against Ir metal, from the density at the nucleus by a straight line that is fitted to the measured shifts of 7 sites. So few sites make the known error itself unsure, and five of them are complex ions, which we calculated in salts of our own choice.", "The remaining notes are on the crystal's structure and ground state.", "Without a U, the gap in r²SCAN of a compound with moments on an open d shell can be several times too narrow."]}, "run_times": {"this_property": ["r²SCAN single point with electric field gradients (22 atoms, 128 k-points, spin-polarised): 97 s on 4 vCPUs (Intel Xeon).", "r²SCAN single point (22 atoms, 128 k-points, spin-polarised): 37 s on 16 vCPUs (Intel Xeon).", "Together these used 16 vCPU-minutes."]}}